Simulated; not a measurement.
{"property": "binding energies and charge levels of a defect pair", "host": "silicon", "formula": "Si", "space_group": "Fd-3m", "defect": "Sn on a site of Si next to an interstitial Ni", "symbol": "Sn_Si–Ni_i", "method": "The defects' values and the gaps are calculated by DFT, and not measured. The main ones are the hybrid HSE06's, with r²SCAN's beside them where those were obtained. The program is the DFT code, a plane-wave PAW code, at 420 eV, with one mean-value k-point in each supercell. In every functional the cell is held at r²SCAN's lattice, and the host's sites and the distances between them are r²SCAN's. At each charge r²SCAN relaxed many starts in the small cell (sites, bonds made or broken, spins and random moves), and the best of those in the main cell. HSE06 then relaxed the best few at the charges that might be stable, with further starts where a carrier might settle on one atom. In the main cell the lowest states' energies add r²SCAN's change from that k-point to a 2×2×2 mesh. Charged cells have Kumagai and Oba's correction (Phys. Rev. B 89, 195205), by our own code, with the static permittivity. Band edges are the perfect crystal's in the same functional, a hybrid's from a coarse mesh plus r²SCAN's change to a fine one, and they aren't shifted to the measured gap. As a check of the size, r²SCAN's lowest structures were relaxed again in the large cell. There is no spin–orbit coupling, dispersion term or vibrational energy. Each run's spin is collinear and fixed. Open shells with no net spin were tried only on dangling bonds in a covalent crystal, or where some moments had turned over by themselves. Holes on separate anions were mostly tried only with parallel spins, so their net spin is undecided.", "known_error": "Against 60 measured levels of pairs, most of them in Si and none a deep one in an oxide, this method's HSE06 missed by 0.09 eV on average and by at most 0.42, so close levels or spins may be in the wrong order, and 14 of the 60 came out metastable or at or beyond a band's edge. Against 18 measured binding energies HSE06 missed by 0.21 eV on average and by at most 0.74, nearly always binding too strongly. Other functionals' values weren't checked against measurements. Levels in wide-gap oxides and nitrides are probably less sure, since they move with the share of exact exchange. The large cell moved about 95% of r²SCAN's levels and bindings by 0.09 eV or less, though it tends to move a layered host's further. Searching 61 defects again, with three times the random moves, found a lower state in HSE06 for 5 of them, by 0.2 to 0.5 eV, and at 7 of 183 stable charges.", "definitions": "The two parts are nearest neighbours of their kinds of site, and an interstitial lies beside its partner or on an atom beside it. A binding energy is the separate parts' energy less the pair's, so it's positive where they attract. At a fixed charge the parts share it in the cheapest way that their counted states allow, which may leave a hole (h⁺) or an electron (e⁻) to the crystal. At a given Fermi level each has its own stable charge, and electrons come and go at that level. A neutral defect is the lowest of its neutral state and its charged ones with their carriers given to the crystal, at the band's edge or self-trapped. Each charge has the lowest sites, shape and spin that were found for it, so a level may join states on unlike sites. Levels are thermodynamic. Stable charges, structures and unlabelled values are HSE06's. A level at or just beyond an edge is of a localised state, and may lie inside the real gap, above all where HSE06's is too narrow. Another functional's values are for the same charges, from its own valence band, and may lie outside its own gap. They're left out where no such state was obtained in it, or its lowest isn't counted. A state isn't counted if a carrier has over 30% of its weight spread on the far half of the atoms, so shallow, hydrogen-like levels are missing, and such a donor or acceptor shows as charged across the gap. Nor is one in which the host breaks down at an extreme charge, by joining its anions with more holes than the parts bring or by further atoms leaving their sites, though most that have a milder charge's shape do count, as do most pairs with v_O at +2. Such states weren't searched in full. A state's energy is its cell's less the perfect cell's, with its electrons exchanged at the valence band's top and no reservoir for its atoms. Its nearest atoms are in Å from its middle. An atom's moment is the spin in its share of the cell, which can be a neighbour's dangling bond's. A small v is a vacancy.", "notes_with_values_in_HSE06_unless_they_name_another_method": ["Some of these results are doubtful; see the notes after them."], "band_gap_eV": {"HSE06": 1.14, "r2SCAN": 0.77}, "binding_energies": {"at_fixed_charge": [{"reaction": "Sn_Si(0) + Ni_i(0) + h⁺ → Sn_Si–Ni_i(+1)", "binding_eV": {"HSE06": 0.02}}, {"reaction": "Sn_Si(0) + Ni_i(0) → Sn_Si–Ni_i(0)", "binding_eV": {"HSE06": -0.11, "r2SCAN": -0.13, "r2SCAN_in_the_large_cell": -0.13}}], "by_fermi_level_in_HSE06": [{"fermi_level": "the valence band's top", "reaction": "Sn_Si(0) + Ni_i(0) → Sn_Si–Ni_i(+1) + e⁻", "binding_eV": {"HSE06": 0.02}}, {"fermi_level": "mid-gap", "reaction": "Sn_Si(0) + Ni_i(0) → Sn_Si–Ni_i(0)", "binding_eV": {"HSE06": -0.11}}, {"fermi_level": "the conduction band's bottom", "reaction": "Sn_Si(0) + Ni_i(0) → Sn_Si–Ni_i(0)", "binding_eV": {"HSE06": -0.11}}], "between_neutral_defects_in_HSE06": {"binding_eV": {"HSE06": -0.11}, "with_their_carriers_in_the_crystal": []}}, "stable_charges_in_HSE06": [1, 0], "charge_transition_levels": [{"transition": "(+1/0)", "above_valence_band_eV": {"HSE06": 0.13, "r2SCAN": -0.06, "r2SCAN_in_the_large_cell": -0.02}, "below_conduction_band_in_HSE06_eV": 1.01}], "parts_alone": {"Sn_Si": {"stable_charges_in_HSE06": [0], "charge_transition_levels": []}, "Ni_i": {"stable_charges_in_HSE06": [0], "charge_transition_levels": [], "levels_at_or_just_beyond_an_edge_in_HSE06": [{"transition": "(+1/0)", "above_valence_band_eV": {"HSE06": -0.02}, "below_conduction_band_in_HSE06_eV": 1.16}]}}, "states": [{"method": "HSE06, with r²SCAN's change to the finer mesh in its energy", "charge": 2, "stable_for_fermi_levels_eV": null, "net_spin_μB": 0, "structure": "One Ni lies between the sites, with 5 Si at 2.25 to 2.37 Å and 1 Sn at 2.53 Å. One Sn lies on a 4-fold site of Si, with 4 Si at 2.51 to 2.68 Å and 1 Ni at 2.53 Å. Those two atoms are 2.53 Å apart.", "energy_eV": {"HSE06": -11228.304}, "of_which_Kumagai_Oba_correction_eV": 0.529}, {"method": "HSE06, with r²SCAN's change to the finer mesh in its energy", "charge": 1, "stable_for_fermi_levels_eV": [0.0, 0.13], "net_spin_μB": 1, "structure": "One Ni lies between the sites, with 5 Si at 2.26 to 2.38 Å and 1 Sn at 2.52 Å. One Sn lies on a 4-fold site of Si, with 4 Si at 2.51 to 2.66 Å and 1 Ni at 2.52 Å. Those two atoms are 2.52 Å apart. Its largest moments, in μB, are 0.48 on Ni and 0.11 on Sn.", "energy_eV": {"HSE06": -11228.632}, "of_which_Kumagai_Oba_correction_eV": 0.196, "nearest_atoms": ["Ni -0.30 -0.30 1.19", "Sn 0.30 0.30 -1.19", "Si -1.09 -1.09 3.15", "Si 0.29 -2.53 1.70", "Si -2.53 0.29 1.70", "Si -1.19 1.78 0.44", "Si 1.78 -1.19 0.44", "Si 1.80 1.80 -2.54", "Si -1.21 -1.21 -2.54"]}, {"method": "HSE06, with r²SCAN's change to the finer mesh in its energy", "charge": 0, "stable_for_fermi_levels_eV": [0.13, 1.14], "net_spin_μB": 0, "structure": "One Sn lies on a 4-fold site of Si, with 4 Si at 2.51 to 2.60 Å and 1 Ni at 2.57 Å. One Ni lies between the sites, with 5 Si at 2.24 to 2.36 Å and 1 Sn at 2.57 Å. Those two atoms are 2.57 Å apart.", "energy_eV": {"HSE06": -11228.501}, "of_which_Kumagai_Oba_correction_eV": 0, "nearest_atoms": ["Sn 1.24 0.25 0.25", "Ni -1.24 -0.25 -0.25", "Si -3.07 -1.16 -1.16", "Si -0.33 -1.22 1.70", "Si -1.63 0.22 -2.53", "Si -0.32 1.70 -1.22", "Si -1.64 -2.53 0.21", "Si 2.61 1.73 1.73", "Si 2.61 -1.24 -1.24", "Si -2.95 1.58 1.58", "Si -4.36 0.23 0.23"]}], "search": {"charges_tried": [-2, -1, 0, 1, 2, 3, 4], "r2SCAN_relaxations_in_the_small_cell": 325, "r2SCAN_relaxations_in_the_main_cell": 15, "HSE06_relaxations": 3}, "host_crystal": {"lattice": "relaxed in r²SCAN", "primitive_cell_Å": ["0.0000 2.7221 -2.7221", "-2.7221 -2.7221 0.0000", "0.0000 2.7221 2.7221"], "atoms_Å": ["Si -2.0415 0.6805 -2.0416", "Si -0.6805 2.0416 2.0416"], "static_permittivity_in_r2SCAN_xx_yy_zz": [11.7, 11.7, 11.7], "supercells": {"small": {"atoms": 64, "nearest_image_Å": 10.9}, "main": {"atoms": 216, "nearest_image_Å": 16.3, "matrix": [[-3, -6, -3], [-3, 0, 3], [-3, 0, -3]], "k_point": [0.23, -0.23, -0.25]}, "large": {"atoms": 512, "nearest_image_Å": 21.8}}}, "notes_on_the_results": {"notes_with_values_in_HSE06_unless_they_name_another_method": ["Sn_Si–Ni_i(0) was, in r²SCAN, 0.17 eV lower with its parts further apart, which isn't counted."]}, "run_times": ["search of many r²SCAN relaxations, four at a time, in the small cell, 11 runs (64 to 65 atoms): 564 to 1,395 s each on 16 vCPUs (AMD EPYC).", "r²SCAN relaxation, in the main cell, 16 runs: 70 to 432 s each on 8 vCPUs (AMD EPYC).", "HSE06 band edges, in the primitive cell (2 atoms): 7 s on 32 vCPUs (AMD EPYC).", "r²SCAN band edges, in the primitive cell, 2 runs (2 atoms): 6 to 14 s each on 32 vCPUs (AMD EPYC).", "HSE06 relaxation, in the main cell, 4 runs: 7 to 21 s each on one H100.", "r²SCAN single point, in the main cell on 2×2×2 k-points, 7 runs: 87 to 283 s each on 16 vCPUs (AMD EPYC).", "r²SCAN single point, in the main cell, 3 runs: 60 to 130 s each on 8 vCPUs (AMD EPYC).", "r²SCAN relaxation, in the large cell: 113 s on 32 vCPUs (AMD EPYC).", "r²SCAN relaxation, in the large cell, 2 runs: 11 to 16 s each on one H100."]}